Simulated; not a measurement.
{"reaction": "[La(C₆H₅O₇)(H₂O)₆] ⇌ [La(C₆H₅O₇)(OH)(H₂O)₅]⁻ + H⁺", "what": "Loss of a proton from La(III) with 1 × citrate, at a net charge of 0", "ligand": {"name": "citrate", "as_a_neutral_molecule": "C₆H₈O₇", "SMILES_without_its_movable_protons,_and_with_its_donors_numbered": "[O-:1]C(CC([O-:4])=[O:5])(CC([O-:6])=[O:7])C([O-:2])=[O:3]"}, "about": "An equilibrium in water at 25 °C and infinite dilution, of the sort that decides what wet etches, cleans and polishes dissolve and keep in solution. A complex here has one central atom, and is given in its lowest form found, with whatever number of bound waters that has. Ions and ligands are crossed to fill series, so many of these species would really precipitate, polymerise or react further, or form too slowly to be seen, and none of that is considered.", "series": ["Loss of a proton from M(III) with 1 × citrate, at a net charge of 0", "Loss of a proton from La(III) with 1 × L, at a net charge of 0", "Loss of a proton from La(III) with n × citrate, at a net charge of +3 − 3n", "Loss of a proton from La(III) with 1 × citrate, at a net charge of q"], "method": {"solvent": "There are two models of the water, both inside a continuum. The fuller one gives each solute 12 explicit outer waters, beyond any that are bound to its centre. The other has no outer waters. The continuum has no hydrogen bonds, and hydrates small or highly charged ions too weakly, so without outer waters a reaction that neutralises charge is often too favourable by many powers of ten.", "structures": "The learned potential OrbMol-v2, with a cheap continuum and corrections from DFT, searched the number of bound waters, the donors, the protons' places, the shape and the conformation. The lowest forms were then relaxed in B3LYP-D4 by PySCF, in C-PCM water with SMD's radii, with def2-SVP on H to F, def2-TZVP on heavier atoms (less the main groups' f functions), and diffuse functions on N, chalcogens and halogens. They were ranked by their free energy in ωB97M-V, the main method, less 8 kJ/mol for each bound water, which is our estimate of its gain from outer waters. The lowest was given outer waters, as were any close second and any likely form with one or two more bound waters, which may last only among outer ones. The lowest of those was then taken, by that method and the potential's vibrations, or by DFT's own where those were in doubt. It's used in every method. The model with no outer waters uses the form from which that cluster was begun, which needn't be its own lowest. Except under its clusters, a species is described below as it is with no outer waters.", "outer_waters": "The learned potential searched about 250 arrangements of the outer waters on that form, and B3LYP-D4 relaxed the whole of the likeliest cluster in which the solute keeps its protons and ligands. Its vibrations are from one-sided differences of DFT's forces, less the potential's estimate of their anharmonic error. A solute X has the chemical potential of X(H₂O)₁₂, less that of (H₂O)₁₂ at a twelfth of the liquid's concentration. One minimum so stands for the liquid's many arrangements. Bound waters may come off as it relaxes, which leaves more than 12 outer ones, and those further ones are subtracted at water's own chemical potential. The solute's conformation isn't searched again among the waters, so it may keep an inner hydrogen bond that they would really open. A free ligand, or an ion with only water's ligands, usually has the mean of two or three independent searches. Any CCSD(T) value with outer waters is ωB97M-V's, plus what CCSD(T) changes in the reaction without them, in which each proton is for this counted as H₃O⁺ less H₂O. There is none if a species has another form among the waters.", "free_energies": "All methods share the terms for nuclear motion: a rigid rotor with B3LYP-D4's unscaled harmonic vibrations, from differences of its forces, with Grimme's free-rotor entropy for modes under about 100 cm⁻¹. Small imaginary wavenumbers, which waters' nearly free turns often give, count as real. The terms include the spin's multiplicity and the symmetry number, which for a complex and its clusters is that of its donors on the nearest ideal polyhedron, halved if it's chiral and its ligand isn't. A linear complex has the whole molecule's, if that is larger. Other forms, conformers and orbital degeneracy aren't counted. Solutes are at 1 mol/L, and water is the pure liquid.", "stand_ins": "So it searched again, with a closed-shell element standing in for the centre, for the forms and outer waters of [La(C₆H₅O₇)(H₂O)₆], and for the forms and outer waters of [La(C₆H₅O₇)(OH)(H₂O)₅]⁻. DFT relaxed both results with the real element, and the second was taken if it was clearly lower or a new form.", "energies": "Final energies are single points by PySCF, in the def2-TZVPD basis with density fitting, in SMD's continuum of water at 25 °C, with SMD18's radii for Br and I and at least 2 Å for each metal. Elements past Kr have def2's scalar-relativistic core potentials, and there is no other relativity, no spin–orbit coupling and no counterpoise correction. The second continuum is C-PCM, with 1.2 times the van der Waals radii (1.32 Å for H, and at least 2.4 Å for metals) and no surface tensions. The values in a vacuum are on the same structures. There most ions with two or more negative charges don't bind their last electrons, which only the basis holds in.", "water": "With outer waters, a water molecule's chemical potential is the step from (H₂O)₁₂ to (H₂O)₁₃, by the means of about 16 searches of each. Without them, it's that of one molecule in the continuum, at 55.34 mol/L.", "protons": "With outer waters, the proton's chemical potential is calculated, as the step from (H₂O)₁₂ to H⁺(H₂O)₁₂. Without them it isn't calculated: its hydration free energy is −1112.5 kJ/mol, which Tissandier and colleagues derived from measurements (as given by Kelly, Cramer and Truhlar, J. Phys. Chem. B 111, 408).", "properties": "Charges, spins and Wiberg's bond orders are of ωB97M-V's orbitals in SMD, in intrinsic atomic orbitals that are built on the free atoms' Hartree–Fock orbitals. The frontier levels are that calculation's too, where the lowest empty one is often a diffuse state, and the dipole is about the centre of mass.", "tests": "Of 464 species that were searched again with twice the starts, 13 came out over 14 kJ/mol lower with outer waters, which is 2.5 powers of ten in a constant, and 13 as much higher. The largest fall was 25 kJ/mol. Of 925 searches of outer waters on ions that had several, 1 ended over 25 kJ/mol above their middle one, or the lower of two. Such a stray is left out, but wouldn't be noticed in a complex with a ligand, which nearly always has only one. In 189 reactions with no outer waters, ωB97M-V/def2-QZVPPD was 2.9 kJ/mol from the main method on average (4.2% of their free energies' mean size). In 189 reactions with no outer waters, ωB97M-V by Psi4 was 0.9 kJ/mol from the main method on average (1.3% of their free energies' mean size).", "runs": "The runs below include those on rival forms, whose warnings needn't apply to the forms that are used."}, "results": [{"model": "with 12 outer waters", "equation": "[La(C₆H₅O₇)(H₂O)₆] ⇌ [La(C₆H₅O₇)(OH)(H₂O)₅]⁻ + H⁺", "known_error": "Against 183 pKa values of complexes and oxoacids that were measured, or follow from measured constants, ωB97M-V's values with 12 outer waters were 1.6 powers of ten off on average (26% of their mean size), with a mean error of −0.3. The other methods' average misses were: PBE0-D3(BJ) 2.2, r²SCAN-D4 2.6, CCSD(T) 2.1 (on 81). Between like-charged cases that differ only in the ion or the ligand, the 1548 changes were off by 55% of their measured mean size, and 90% of the 1221 of a power of ten or more had the right sign. Within one oxidation state, the 563 changes were off by 80% of their measured mean size, and 85% of the 362 of a power of ten or more had the right sign. The check of ωB97M-V, whose marks were 2 powers of ten, 50% and 85%, was missed. For the 50 with this case's charges, the mean error was −1.0, with a standard deviation of 2.2. For the 13 with this ligand, the mean error was −0.9, with a standard deviation of 1.4. Too few have this ion to give an error for those.", "scatter": "Independent searches of one solute's outer waters scatter by about 6 kJ/mol, which here is a standard deviation of about 1.4 in the value.", "pKa": {"ωB97M-V": 12.3, "PBE0-D3(BJ)": 10.5, "r²SCAN-D4": 10.3}, "agreement": "The 3 methods agree in sign, and span 2.0, or 16% of ωB97M-V's value. They share the structures and the model of the water, whose errors aren't in that spread."}, {"model": "with no outer waters", "equation": "[La(C₆H₅O₇)(H₂O)₆] ⇌ [La(C₆H₅O₇)(OH)(H₂O)₅]⁻ + H⁺", "known_error": "Against 184 pKa values of complexes and oxoacids that were measured, or follow from measured constants, ωB97M-V's values with no outer waters were 3.7 powers of ten off on average (61% of their mean size), with a mean error of −1.6. The other methods' average misses were: PBE0-D3(BJ) 3.7, r²SCAN-D4 3.6, LC-ωPBE-D3(BJ) 3.8, CCSD(T) 4.3 (on 98). Between like-charged cases that differ only in the ion or the ligand, the 1583 changes were off by 91% of their measured mean size, and 87% of the 1256 of a power of ten or more had the right sign. Within one oxidation state, the 564 changes were off by 118% of their measured mean size, and 85% of the 363 of a power of ten or more had the right sign. The check of ωB97M-V, whose marks were 2 powers of ten, 50% and 85%, was missed. For the 51 with this case's charges, the mean error was −1.4, with a standard deviation of 3.9. For the 13 with this ligand, the mean error was −1.4, with a standard deviation of 2.1. Too few have this ion to give an error for those.", "pKa": {"ωB97M-V": 13.7, "PBE0-D3(BJ)": 13.9, "r²SCAN-D4": 13.8, "LC-ωPBE-D3(BJ)": 15.1}, "agreement": "The 4 methods agree in sign, and span 1.4, or 10% of ωB97M-V's value. They share the structures and the model of the water, whose errors aren't in that spread.", "in_another_continuum": {"ωB97M-V in C-PCM": 15.0}}], "free_energy's_parts_kJ_per_mol": {"ωB97M-V energy in a vacuum": 1308.3, "ωB97M-V SMD solvation": -69.4, "the protons' cited hydration": -1112.5, "B3LYP-D4 nuclear motion, with spin and symmetry": -48.2, "total with no outer waters": 78.2, "ωB97M-V change to the model with outer waters": -8.0, "total with 12 outer waters": 70.2}, "species": [{"species": "[La(C₆H₅O₇)(H₂O)₆]", "spin": "singlet", "coordination_number": 9, "shape": "tricapped trigonal prismatic", "bonds_to_the_centre": [{"donor": "carboxyl O (like atom 4) of C₆H₅O₇", "B3LYP-D4_lengths_Å": [2.515, 2.57], "ωB97M-V_bond_orders": [0.33, 0.31]}, {"donor": "carboxyl O (like atom 2) of C₆H₅O₇", "B3LYP-D4_lengths_Å": [2.562], "ωB97M-V_bond_orders": [0.3]}, {"donor": "H₂O", "B3LYP-D4_lengths_Å": [2.654, 2.672, 2.68, 2.682, 2.705, 2.744], "ωB97M-V_bond_orders": [0.24, 0.24, 0.23, 0.23, 0.22, 0.21]}], "ωB97M-V_charges_e": {"La": 1.61, "C₆H₅O₇": -2.21, "H₂O, on average": 0.1}, "the_ligands'_movable_protons_are_on": {"alcohol O": 1}, "most_positive_proton": {"on": "O", "ωB97M-V_charge_e": 0.425, "B3LYP-D4_bond_length_Å": 0.97}, "ωB97M-V_levels_eV": {"highest filled": -9.665, "lowest empty": 0.408}, "ωB97M-V_dipole_D": 25.68, "ωB97M-V_SMD_solvation_energy_kJ_per_mol": -378.3, "B3LYP-D4_zero_point_energy_kJ_per_mol": 684.3, "symmetry_number": 1, "searched": {"relaxations by the learned potential": 1176, "constitutions ranked by DFT": 128, "forms that DFT began to relax": 22}, "other_forms": [{"form": "[La(C₆H₅O₇)(H₂O)₆]", "spin": "singlet", "shape": "tricapped trigonal prismatic", "donors": {"alcohol OH of C₆H₅O₇": 1, "carboxyl O (like atom 4) of C₆H₅O₇": 1, "carboxyl O (like atom 2) of C₆H₅O₇": 1, "H₂O": 6}, "the_ligands'_movable_protons_are_on": {"alcohol O, bound to the centre": 1}, "free_energy_above_it_with_no_outer_waters_kJ_per_mol": {"ωB97M-V": -7.8, "PBE0-D3(BJ)": -18.5, "r²SCAN-D4": -11.0, "LC-ωPBE-D3(BJ)": -17.9}}, {"form": "[La(C₆H₅O₇)(H₂O)₅]", "spin": "singlet", "shape": "dodecahedral", "donors": {"alcohol OH of C₆H₅O₇": 1, "carboxyl O (like atom 4) of C₆H₅O₇": 1, "carboxyl O (like atom 2) of C₆H₅O₇": 1, "H₂O": 5}, "the_ligands'_movable_protons_are_on": {"alcohol O, bound to the centre": 1}, "free_energy_above_it_with_no_outer_waters_kJ_per_mol": {"ωB97M-V": -8.1, "PBE0-D3(BJ)": -23.1, "r²SCAN-D4": -9.4, "LC-ωPBE-D3(BJ)": -23.6}}], "B3LYP-D4_harmonic_wavenumbers_cm⁻¹": "35i 29 50 54 64 71 78 82 87 95 97 99 118 122 129 140 140 147 153 155 181 186 190 197 203 213 217 222 228 230 237 240 251 263 268 268 284 303 313 344 349 352 358 368 376 392 395 416 452 478 480 539 577 579 661 672 729 741 785 797 817 844 924 936 966 976 1063 1085 1109 1197 1251 1300 1318 1365 1411 1417 1432 1443 1448 1542 1558 1566 1568 1574 1580 1588 1598 1603 3049 3052 3124 3127 3352 3359 3611 3730 3759 3760 3761 3812 3812 3819 3839 3840 3842", "B3LYP-D4_atoms_Å": "La 0.000 0.000 0.000; O 4.067 -1.976 3.103; C 2.865 -1.347 2.632; C 1.681 -2.060 3.339; C 0.275 -1.819 2.814; O 0.094 -1.970 1.559; O -0.653 -1.533 3.611; C 3.027 0.133 3.022; C 2.082 1.146 2.390; O 2.562 2.251 2.020; O 0.849 0.852 2.271; C 2.804 -1.554 1.087; O 2.473 -0.568 0.359; O 3.084 -2.692 0.650; H 1.855 -3.144 3.229; H 1.730 -1.822 4.410; H 2.913 0.213 4.117; H 4.055 0.435 2.781; O 1.380 2.243 -0.451; O -2.047 0.003 1.767; O -1.671 2.026 -0.546; O -2.133 -1.182 -1.048; O 0.074 0.412 -2.647; O 0.838 -2.226 -1.369; H 4.109 -2.856 2.693; H 0.853 3.022 -0.686; H 1.808 2.457 0.416; H -2.231 0.877 2.142; H -1.705 -0.541 2.520; H -1.461 2.854 -0.087; H -2.601 1.851 -0.332; H -1.969 -1.750 -1.817; H -2.623 -1.739 -0.422; H 0.062 -0.419 -3.148; H -0.651 0.942 -3.014; H 0.204 -2.959 -1.345; H 1.614 -2.546 -0.865", "forms_compared_with_outer_waters": {"about": "Each is from its own search, and as DFT left it. Their free energies are by ωB97M-V and the learned potential's vibrations, and are unsure by about 10 kJ/mol. ", "forms": [{"form": "[La(C₆H₅O₇)(H₂O)₆]", "spin": "singlet", "shape": "capped square antiprismatic", "donors": {"carboxyl O (like atom 4) of C₆H₅O₇": 2, "carboxyl O (like atom 2) of C₆H₅O₇": 1, "H₂O": 6}, "the_ligands'_movable_protons_are_on": {"alcohol O": 1}, "free_energy_kJ_per_mol": 0}, {"form": "[La(C₆H₅O₇)(H₂O)₆]", "spin": "singlet", "shape": "capped square antiprismatic", "donors": {"alcohol OH of C₆H₅O₇": 1, "carboxyl O (like atom 4) of C₆H₅O₇": 1, "carboxyl O (like atom 2) of C₆H₅O₇": 1, "H₂O": 6}, "the_ligands'_movable_protons_are_on": {"alcohol O, bound to the centre": 1}, "free_energy_kJ_per_mol": 4}]}, "its_clusters_with_outer_waters": [{"hydrogen_bonds_given_to_the_outer_waters": 9, "hydrogen_bonds_taken_from_them": 11, "ωB97M-V_charge_on_them_e": -0.06, "B3LYP-D4_bonds_to_the_centre_Å": {"carboxyl O (like atom 2) of C₆H₅O₇": [2.586], "carboxyl O (like atom 4) of C₆H₅O₇": [2.599, 2.6], "H₂O": [2.637, 2.675, 2.677, 2.712, 2.723, 2.734]}, "ωB97M-V_chemical_potential_less_that_with_no_outer_waters_kJ_per_mol": -26.0}], "the_first_cluster's_B3LYP-D4_atoms_Å": "La 0.000 0.000 0.000; O 4.145 -0.539 3.671; C 2.884 -0.372 3.007; C 1.946 -1.480 3.558; C 0.678 -1.823 2.801; O 0.756 -1.953 1.538; O -0.389 -2.034 3.441; C 2.452 1.053 3.376; C 1.173 1.628 2.797; O 1.095 2.884 2.705; O 0.228 0.854 2.445; C 3.145 -0.546 1.480; O 2.494 0.168 0.660; O 4.020 -1.385 1.165; H 2.535 -2.413 3.558; H 1.708 -1.243 4.603; H 2.336 1.093 4.473; H 3.272 1.740 3.124; O 0.951 2.495 -0.168; O -2.010 -1.158 1.406; O -2.038 1.727 0.167; O -1.928 -0.937 -1.697; O 0.345 0.994 -2.511; O 1.005 -1.895 -1.534; H 4.617 -1.238 3.183; H 0.450 3.236 -0.575; H 1.166 2.819 0.725; H -2.743 -0.564 1.688; H -1.593 -1.519 2.225; H -1.756 2.521 0.690; H -2.814 1.383 0.659; H -2.676 -0.324 -1.765; H -2.296 -1.771 -1.303; H 0.154 0.300 -3.176; H -0.384 1.651 -2.602; H 0.776 -1.829 -2.481; H 1.970 -2.142 -1.471; O -3.823 0.767 2.052; H -4.749 0.669 2.317; H -3.310 1.059 2.855; O -0.358 -1.295 -3.888; H -0.686 -1.563 -4.759; H -1.131 -1.282 -3.276; O -2.046 1.450 3.931; H -1.284 1.344 3.317; H -1.884 0.742 4.598; O -1.231 -0.621 5.594; H -1.892 -1.175 6.035; H -0.868 -1.186 4.864; O -0.566 4.703 -0.979; H -0.942 4.607 -0.079; H -1.149 4.164 -1.555; O 3.575 -2.588 -1.256; H 4.023 -2.073 -1.966; H 3.802 -2.123 -0.414; O -1.862 2.660 -2.374; H -2.128 2.268 -1.506; H -2.634 2.594 -2.955; O 4.593 -0.910 -3.231; H 4.189 -1.113 -4.089; H 4.031 -0.188 -2.843; O 3.125 0.961 -1.942; H 3.025 0.631 -1.020; H 2.198 1.074 -2.239; O -2.713 -3.149 -0.329; H -2.619 -2.514 0.421; H -1.838 -3.606 -0.317; O -0.087 -4.026 -0.109; H 0.272 -3.447 -0.816; H 0.105 -3.469 0.677; O -1.225 3.883 1.651; H -1.847 4.135 2.350; H -0.418 3.531 2.114"}, {"species": "[La(C₆H₅O₇)(OH)(H₂O)₅]⁻", "spin": "singlet", "coordination_number": 8, "shape": "square antiprismatic", "bonds_to_the_centre": [{"donor": "carboxyl O (like atom 4) of C₆H₅O₇", "B3LYP-D4_lengths_Å": [2.554], "ωB97M-V_bond_orders": [0.31]}, {"donor": "carboxyl O (like atom 2) of C₆H₅O₇", "B3LYP-D4_lengths_Å": [2.559], "ωB97M-V_bond_orders": [0.31]}, {"donor": "OH", "B3LYP-D4_lengths_Å": [2.427], "ωB97M-V_bond_orders": [0.51]}, {"donor": "H₂O", "B3LYP-D4_lengths_Å": [2.613, 2.664, 2.675, 2.724, 2.796], "ωB97M-V_bond_orders": [0.27, 0.24, 0.24, 0.22, 0.18]}], "ωB97M-V_charges_e": {"La": 1.64, "C₆H₅O₇": -2.37, "H₂O, on average": 0.07, "OH": -0.61}, "the_ligands'_movable_protons_are_on": {"alcohol O": 1}, "most_positive_proton": {"on": "O", "ωB97M-V_charge_e": 0.425, "B3LYP-D4_bond_length_Å": 0.97}, "ωB97M-V_levels_eV": {"highest filled": -9.534, "lowest empty": 0.514}, "ωB97M-V_dipole_D": 19.87, "ωB97M-V_SMD_solvation_energy_kJ_per_mol": -447.7, "B3LYP-D4_zero_point_energy_kJ_per_mol": 653.1, "symmetry_number": 0.5, "searched": {"relaxations by the learned potential": 616, "constitutions ranked by DFT": 64, "forms that DFT began to relax": 18}, "other_forms": [{"form": "[La(C₆H₅O₇)(OH)(H₂O)₃]⁻", "spin": "singlet", "shape": "pentagonal bipyramidal", "donors": {"alcohol OH of C₆H₅O₇": 1, "carboxyl O (like atom 4) of C₆H₅O₇": 1, "carboxyl O (like atom 2) of C₆H₅O₇": 1, "H₂O": 3, "OH": 1}, "the_ligands'_movable_protons_are_on": {"alcohol O, bound to the centre": 1}, "free_energy_above_it_with_no_outer_waters_kJ_per_mol": {"ωB97M-V": -18.7, "PBE0-D3(BJ)": -23.6, "r²SCAN-D4": -13.6, "LC-ωPBE-D3(BJ)": -28.5}}, {"form": "[La(C₆H₅O₇)(OH)(H₂O)₄]⁻", "spin": "singlet", "shape": "dodecahedral", "donors": {"alcohol OH of C₆H₅O₇": 1, "carboxyl O (like atom 4) of C₆H₅O₇": 1, "carboxyl O (like atom 2) of C₆H₅O₇": 1, "H₂O": 4, "OH": 1}, "the_ligands'_movable_protons_are_on": {"alcohol O, bound to the centre": 1}, "free_energy_above_it_with_no_outer_waters_kJ_per_mol": {"ωB97M-V": -6.8, "PBE0-D3(BJ)": -12.2, "r²SCAN-D4": -5.4, "LC-ωPBE-D3(BJ)": -15.1}}], "B3LYP-D4_harmonic_wavenumbers_cm⁻¹": "26 34 45 53 62 69 74 79 89 91 94 99 101 108 118 130 139 144 165 184 193 194 198 205 208 220 228 232 258 260 271 274 282 288 288 292 310 343 358 364 367 387 391 428 453 463 478 540 547 578 662 666 675 686 740 785 790 839 843 869 902 927 938 965 969 1074 1086 1115 1214 1251 1292 1311 1406 1411 1422 1434 1438 1455 1559 1561 1568 1571 1581 1592 1599 1600 3054 3068 3078 3123 3135 3144 3344 3434 3533 3757 3809 3813 3813 3813 3827 3836", "B3LYP-D4_atoms_Å": "La 0.000 0.000 0.000; O 4.027 3.041 2.204; C 3.294 2.020 1.525; C 4.024 1.751 0.191; C 3.330 0.666 -0.624; O 2.149 0.924 -1.026; O 3.901 -0.437 -0.819; C 3.259 0.740 2.376; C 2.568 0.918 3.725; O 2.838 1.964 4.384; O 1.785 0.008 4.130; C 1.848 2.545 1.241; O 0.878 1.802 1.590; O 1.712 3.652 0.673; H 4.038 2.685 -0.392; H 5.057 1.457 0.417; H 2.781 -0.075 1.822; H 4.302 0.440 2.574; O 1.635 -2.026 -0.615; O -0.521 2.521 -0.891; O 0.418 -1.276 2.241; O -1.720 -1.542 -0.746; O -0.574 -0.303 -2.720; O -2.084 0.763 1.473; H 3.738 2.969 3.144; H 2.502 -1.586 -0.805; H 1.392 -2.482 -1.435; H 0.150 3.077 -0.438; H -0.350 2.640 -1.838; H 0.813 -2.152 2.123; H 0.965 -0.824 2.950; H -2.651 -1.487 -0.492; H -1.187 -0.926 -2.231; H 0.064 -0.866 -3.183; H -1.831 1.370 2.186; H -2.551 0.036 1.914", "forms_compared_with_outer_waters": {"about": "Each is from its own search, and as DFT left it. Their free energies are by ωB97M-V and the learned potential's vibrations, and are unsure by about 10 kJ/mol. ", "forms": [{"form": "[La(C₆H₅O₇)(OH)(H₂O)₅]⁻", "spin": "singlet", "shape": "dodecahedral", "donors": {"carboxyl O (like atom 4) of C₆H₅O₇": 1, "carboxyl O (like atom 2) of C₆H₅O₇": 1, "H₂O": 5, "OH": 1}, "the_ligands'_movable_protons_are_on": {"alcohol O": 1}, "free_energy_kJ_per_mol": 0}, {"form": "[La(C₆H₅O₇)(OH)(H₂O)₅]⁻", "spin": "singlet", "shape": "square antiprismatic", "donors": {"carboxyl O (like atom 4) of C₆H₅O₇": 1, "carboxyl O (like atom 2) of C₆H₅O₇": 1, "H₂O": 5, "OH": 1}, "the_ligands'_movable_protons_are_on": {"alcohol O": 1}, "free_energy_kJ_per_mol": 3}, {"form": "[La(C₆H₅O₇)(OH)(H₂O)₃]⁻", "spin": "singlet", "shape": "capped octahedral", "donors": {"alcohol OH of C₆H₅O₇": 1, "carboxyl O (like atom 4) of C₆H₅O₇": 1, "carboxyl O (like atom 2) of C₆H₅O₇": 1, "H₂O": 3, "OH": 1}, "the_ligands'_movable_protons_are_on": {"alcohol O, bound to the centre": 1}, "free_energy_kJ_per_mol": 12}]}, "its_clusters_with_outer_waters": [{"hydrogen_bonds_given_to_the_outer_waters": 7, "hydrogen_bonds_taken_from_them": 10, "ωB97M-V_charge_on_them_e": -0.23, "B3LYP-D4_bonds_to_the_centre_Å": {"carboxyl O (like atom 4) of C₆H₅O₇": [2.527], "carboxyl O (like atom 2) of C₆H₅O₇": [2.57], "OH": [2.537], "H₂O": [2.578, 2.602, 2.645, 2.682, 2.827]}, "ωB97M-V_chemical_potential_less_that_with_no_outer_waters_kJ_per_mol": -41.0}], "the_first_cluster's_B3LYP-D4_atoms_Å": "La 0.000 0.000 0.000; O 4.522 2.471 2.217; C 3.701 1.525 1.517; C 4.357 1.332 0.144; C 3.591 0.568 -0.927; O 2.430 0.114 -0.686; O 4.162 0.427 -2.039; C 3.652 0.209 2.308; C 2.928 0.354 3.638; O 3.138 1.403 4.310; O 2.155 -0.583 4.018; C 2.280 2.137 1.347; O 1.287 1.441 1.695; O 2.180 3.292 0.856; H 4.586 2.321 -0.278; H 5.327 0.828 0.285; H 3.188 -0.582 1.711; H 4.691 -0.094 2.517; O 1.989 -2.432 -1.910; O -0.022 2.562 -0.791; O 0.697 -1.619 1.881; O -0.492 -2.355 -0.805; O -0.188 0.117 -2.636; O -1.546 0.676 1.980; H 4.211 2.444 3.149; H 2.269 -1.534 -1.638; H 1.069 -2.491 -1.529; H 0.580 2.998 -0.150; H 0.414 2.740 -1.663; H 1.060 -2.528 1.730; H 1.214 -1.260 2.638; H -0.502 -3.092 -0.178; H -0.538 -0.721 -3.008; H 0.665 0.276 -3.103; H -1.147 0.616 2.886; H -2.425 0.236 2.028; O -2.639 -0.771 -0.656; H -3.017 -0.621 -1.555; H -2.094 -1.595 -0.750; O 3.507 -4.099 -0.439; H 3.557 -4.946 -0.906; H 2.966 -3.506 -1.029; O -0.421 0.494 4.469; H -0.115 1.390 4.736; H 0.427 0.009 4.364; O 1.432 3.203 -3.028; H 2.180 3.596 -2.526; H 1.773 2.358 -3.397; O 3.345 4.414 -1.308; H 2.947 3.997 -0.501; H 3.005 5.322 -1.311; O 1.826 -4.091 1.748; H 2.379 -3.861 2.530; H 2.454 -4.141 0.988; O 0.947 2.847 5.095; H 1.774 2.343 4.895; H 0.997 3.047 6.042; O -1.296 -2.382 -3.280; H -0.796 -2.980 -3.853; H -0.985 -2.546 -2.332; O 2.214 0.676 -3.866; H 2.477 0.416 -4.761; H 2.984 0.469 -3.269; O 3.248 -3.122 3.924; H 2.859 -2.216 3.977; H 3.058 -3.528 4.783; O -3.495 -0.734 -3.295; H -2.745 -1.351 -3.462; H -3.265 0.074 -3.779; O -4.009 -0.565 1.663; H -3.630 -0.743 0.766; H -4.094 -1.435 2.081; O 5.432 4.737 0.807; H 4.865 4.718 0.014; H 5.104 3.981 1.341"}], "run_times": ["a search by a learned potential (OrbMol-v2, with a cheap continuum), with single points and forces by B3LYP-D4 in C-PCM water in PySCF, 3 runs (43 to 45 atoms): 1,850 to 2,273 s each on 16 vCPUs (AMD EPYC).", "relaxation of the likeliest forms by B3LYP-D4 in C-PCM water, in PySCF, 6 runs (37 to 45 atoms): 1,630 to 4,912 s each on 16 vCPUs (AMD EPYC, Intel Xeon).", "a search by a learned potential (OrbMol-v2, with a cheap continuum and a closed-shell stand-in for the centre), with single points and forces by B3LYP-D4 in C-PCM water in PySCF, 3 runs (40 to 42 atoms): 1,866 to 3,867 s each on 16 vCPUs (AMD EPYC, Intel Xeon).", "a search by a learned potential (OrbMol-v2, with a cheap continuum), with single points by B3LYP-D4 in C-PCM water in PySCF (3 atoms): 18 s on 8 vCPUs (AMD EPYC).", "relaxation of the likeliest forms by B3LYP-D4 in C-PCM water, in PySCF (3 atoms): 17 s on 4 vCPUs (AMD EPYC).", "vibrations by B3LYP-D4 in C-PCM water, in PySCF (3 atoms): 5 s on 4 vCPUs (AMD EPYC).", "def2-TZVPD single points in PySCF, in four functionals in SMD water, and in ωB97M-V also in C-PCM and a vacuum (3 atoms): 11 s on 4 vCPUs (AMD EPYC).", "def2-TZVPD single points in PySCF, in four functionals in SMD water, and in ωB97M-V also in C-PCM and a vacuum, 13 runs (33 to 40 atoms): 849 to 1,549 s each on 16 vCPUs (AMD EPYC, Intel Xeon).", "def2-TZVPD single points in PySCF, in four functionals in SMD water, and in ωB97M-V also in C-PCM and a vacuum, 3 runs (30 to 31 atoms): 1,252 to 1,510 s each on 8 vCPUs (AMD EPYC, Intel Xeon).", "vibrations by B3LYP-D4 in C-PCM water, in PySCF, 6 runs (30 to 37 atoms): 1,337 to 2,507 s each on 32 vCPUs (AMD EPYC, Intel Xeon).", "a search of outer waters by a learned potential (OrbMol-v2, with a cheap continuum), 5 runs (66 to 75 atoms): 1,063 to 2,284 s each on 32 vCPUs (AMD EPYC, Intel Xeon).", "relaxation with outer waters by B3LYP-D4 in C-PCM water, in PySCF, 10 runs (66 to 75 atoms): 1,254 to 5,661 s each on 32 vCPUs (AMD EPYC, Intel Xeon).", "a search of outer waters by a learned potential (OrbMol-v2, with a cheap continuum), with a closed-shell stand-in for the centre, 5 runs (66 to 75 atoms): 1,450 to 3,479 s each on 32 vCPUs (AMD EPYC, Intel Xeon).", "def2-TZVPD single points in PySCF, in three functionals in SMD water, 5 runs (66 to 75 atoms): 1,217 to 1,788 s each on 60 vCPUs (AMD EPYC, Intel Xeon).", "vibrations with outer waters by B3LYP-D4 in C-PCM water, in PySCF, 13 runs (73 to 75 atoms): 2,660 to 5,909 s each on 32 vCPUs (AMD EPYC, Intel Xeon).", "a search for forms with more bound waters by a learned potential (OrbMol-v2, with a cheap continuum), with single points by B3LYP-D4 in C-PCM water in PySCF (39 atoms): 166 s on 16 vCPUs (Intel Xeon)."]}